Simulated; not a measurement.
{"material": "PdSi on β-Ga₂O₃(001)", "family": "contacts to zinc oxide and gallium oxide", "design": {"semiconductor": "beta-Ga2O3", "face": "(001)", "contact": "PdSi"}, "name": "PdSi on β-Ga₂O₃(001)", "semiconductor": "beta-Ga2O3", "semiconductor_face": "(001)", "contact": "PdSi", "contact_structure": "MnP type", "contact_space_group": "Pnma", "spin": "none, so any magnetic order is left out", "terminating_element": null, "segregated_element": null, "method": "Periodic cells of alternating semiconductor and contact, each with two interfaces and its own orientation of the contact, which takes the strain. The learned potential PET-MAD chose each cell's endings and arrangement. The DFT code then relaxed all but the semiconductor's middle in r²SCAN (PAW, 480 eV). A barrier joins r²SCAN's Fermi level to the bulk's HSE06 band edges through the electrostatic potential in that middle. It and the interface energy are means of the cell's two interfaces. The interface energy is against the bulk semiconductor and the strained contact, whose strain energy is the learned potential's, at the chemical potentials given, which are in the middle of any range that is left free, and against the pure element for any added atoms. That with no reservoir has each cell at the potentials that favour it least, of those that the two crystals allow. A relaxation has settled once its forces are under 0.12 eV/Å and the next step promises under 0.03 eV, or once they are under 0.35 eV/Å and two steps have gained under 0.03 eV.", "check_against_measurements": {"summary": "This method failed its comparison with measurements on such contacts. Against published electron barriers of 28 contacts on ZnO and β-Ga₂O₃, it was 0.57 eV off (root mean square), and 0.28 eV too low on average. The difference between two contacts was 0.75 eV off, which is worse than the 0.25 eV of predicting none, as it makes barriers vary with the metal far more than measured ones do. Compounds and interface energies are unchecked. That comparison came before the search was made to favour stoichiometric faces, and a rerun of most of its cases was still worse than predicting none. The calculated gaps of ZnO and β-Ga₂O₃ are only 2.50 and 4.19 eV, against a measured 3.35 (as quoted in Allen's thesis, University of Canterbury, 2008) and 4.88 (as quoted by Mock et al., Physical Review B 96, 245205, 2017), so hole barriers are probably too low. So these values are this method's, and aren't known to be a real contact's.", "properties": {}}, "notes": ["every interface is clean and at 0 K; the search lets the outer 3 to 4 Å of each crystal mix, which for a reactive metal can take up most or all of the contact, as that may be only 11 Å thick", "the search is short and can miss the lowest arrangement, and the barriers have no image lowering or band bending", "the k-mesh is shifted to leave out the zone's centre, so states at a band's very edge aren't sampled; a negative barrier means that the Fermi level lies in the band, and its size is rough", "in choosing the cells, any more or less O than a stoichiometric face has was priced at whichever end of the semiconductor's range of chemical potentials favours it least"], "caution": "Some of these results are doubtful; see the notes after them.", "electron_barrier_eV": 0.49, "hole_barrier_eV": 3.69, "hse06_band_gap_eV": 4.19, "interface_energy_J_per_m2": 0.77, "interface_energy_with_no_reservoir_J_per_m2": 0.98, "values_are": "means over the cells", "cells_without_a_result": 0, "barrier_standard_error_eV": 0.19, "barrier_standard_error_is": "from the 0.27 eV by which such a contact's cells usually scatter", "chemical_potentials_against_the_elements_eV": {"Ga": -2.61, "O": -1.74, "Pd": -0.51, "Si": -0.51}, "cells": [{"contact_face": "(110)", "contact_strains_percent": [-0.9, -6.6], "area_angstrom2": 74.5, "formula": "Ga64O97Pd37Si36", "electron_barrier_eV": 0.51, "hole_barrier_eV": 3.67, "interface_energy_J_per_m2": 0.76, "k_mesh": [4, 2, 1], "largest_force_eV_per_angstrom": 0.073, "relaxation_settled": true, "thickest_mixed_layer_angstrom": 0.0, "contact_atoms": 73, "contact_atoms_over_3.6_angstrom_from_the_semiconductors": 52, "structure_from_the_learned_potential": {"lattice_angstrom": [[-6.077, 0.0, 0.0], [0.0, -12.256, 0.0], [2.517, -0.47, 37.712]], "species": ["Si", "Si", "Si", "Si", "Pd", "Pd", "Pd", "Pd", "Si", "Si", "Pd", "Pd", "Pd", "Pd", "Si", "Si", "Si", "Si", "O", "O", "O", "O", "Ga", "Ga", "Ga", "Ga", "O", "O", "O", "O", "Ga", "Ga", "Ga", "Ga", "O", "O", "O", "O", "O", "O", "O", "O", "Ga", "Ga", "Ga", "Ga", "O", "O", "O", "O", "Ga", "Ga", "Ga", "Ga", "O", "O", "O", "O", "O", "O", "O", "O", "Ga", "Ga", "Ga", "Ga", "O", "O", "O", "O", "Ga", "Ga", "Ga", "Ga", "O", "O", "O", "O", "O", "O", "O", "O", "Ga", "Ga", "Ga", "Ga", "O", "O", "O", "O", "Ga", "Ga", "Ga", "Ga", "O", "O", "O", "O", "O", "O", "O", "O", "Ga", "Ga", "Ga", "Ga", "O", "O", "O", "O", "Ga", "Ga", "Ga", "Ga", "O", "O", "O", "O", "O", "O", "O", "O", "Ga", "Ga", "Ga", "Ga", "O", "O", "O", "O", "Ga", "Ga", "Ga", "Ga", "O", "O", "O", "O", "O", "O", "O", "O", "Ga", "Ga", "Ga", "Ga", "O", "O", "O", "O", "Ga", "Ga", "Ga", "Ga", "O", "O", "O", "O", "O", "O", "O", "O", "Ga", "Ga", "Ga", "Ga", "O", "O", "O", "O", "Ga", "Ga", "Ga", "Ga", "O", "O", "O", "O", "O", "Si", "Si", "Si", "Si", "Pd", "Pd", "Pd", "Pd", "Pd", "Pd", "Si", "Si", "Pd", "Pd", "Pd", "Si", "Si", "Si", "Si", "Pd", "Pd", "Pd", "Pd", "Si", "Si", "Si", "Si", "Pd", "Pd", "Pd", "Pd", "Si", "Si", "Si", "Si", "Pd", "Pd", "Pd", "Pd", "Si", "Si", "Si", "Si", "Pd", "Pd", "Pd", "Pd", "Si", "Si", "Si", "Si", "Pd", "Pd", "Pd", "Pd"], "cartesian_positions_angstrom": [[-1.595, -7.74, -15.159], [-1.644, -1.661, -15.095], [-0.774, -11.526, -14.774], [-0.742, -5.369, -14.607], [-6.029, -9.264, -14.281], [-3.041, -12.211, -14.264], [-0.078, -3.161, -14.083], [-2.973, -6.147, -14.035], [-3.799, -10.004, -13.752], [-3.914, -3.961, -13.58], [-5.431, -11.632, -12.983], [-5.336, -5.704, -12.82], [-2.195, -8.509, -12.798], [-2.756, -2.145, -12.663], [-4.66, -8.012, -12.612], [-1.382, -0.313, -12.207], [-2.03, -6.446, -11.801], [-4.768, -1.241, -11.763], [-0.632, -5.97, -11.079], [-1.557, -12.018, -10.673], [-4.592, -12.201, -10.658], [-3.067, -5.94, -10.639], [-1.621, -8.895, -10.338], [-4.641, -8.844, -10.306], [-3.033, -2.788, -10.284], [-6.043, -2.706, -10.247], [-0.065, -9.882, -9.938], [-4.577, -3.86, -9.919], [-3.15, -9.886, -9.858], [-1.479, -3.708, -9.837], [-3.086, -11.76, -9.448], [-0.028, -11.73, -9.412], [-1.508, -5.568, -9.346], [-4.468, -5.621, -9.337], [-4.621, -7.503, -8.921], [-3.069, -1.442, -8.881], [-1.544, -7.55, -8.864], [-0.035, -1.411, -8.817], [-6.06, -5.491, -8.148], [-1.557, -11.619, -8.117], [-4.579, -11.621, -8.104], [-3.009, -5.486, -8.055], [-1.534, -1.296, -7.446], [-0.011, -7.46, -7.458], [-4.576, -1.29, -7.434], [-3.009, -7.444, -7.414], [-4.567, -3.204, -7.152], [-0.003, -9.346, -7.152], [-3.042, -9.327, -7.12], [-1.518, -3.199, -7.113], [-1.526, -10.305, -6.785], [-4.559, -10.298, -6.777], [-0.003, -4.162, -6.78], [-3.043, -4.127, -6.746], [-4.559, -7.083, -6.305], [-3.049, -0.942, -6.286], [-1.498, -7.054, -6.28], [-0.014, -0.928, -6.274], [-4.558, -10.782, -5.03], [-3.042, -4.66, -5.022], [-1.52, -10.778, -5.033], [0.002, -4.664, -5.038], [-4.557, -7.505, -4.484], [-3.038, -1.377, -4.484], [-1.519, -7.505, -4.484], [0.0, -1.377, -4.484], [-4.557, -2.371, -4.196], [-3.038, -8.498, -4.196], [-1.519, -2.371, -4.196], [0.0, -8.498, -4.196], [-4.557, -4.28, -3.866], [-3.038, -10.408, -3.866], [-1.519, -4.28, -3.866], [0.0, -10.408, -3.866], [-4.557, -6.171, -3.178], [-3.038, -0.043, -3.178], [-1.519, -6.171, -3.178], [0.0, -0.043, -3.178], [-4.557, -10.242, -2.462], [-3.038, -4.115, -2.462], [-1.519, -10.242, -2.462], [0.0, -4.115, -2.462], [-4.557, -12.133, -1.775], [-3.038, -6.005, -1.775], [-1.519, -12.133, -1.775], [0.0, -6.005, -1.775], [-4.557, -1.787, -1.445], [-3.038, -7.915, -1.445], [-1.519, -1.787, -1.445], [0.0, -7.915, -1.445], [-4.557, -8.908, -1.156], [-3.038, -2.78, -1.156], [-1.519, -8.908, -1.156], [0.0, -2.78, -1.156], [-4.557, -5.652, -0.616], [-3.038, -11.78, -0.616], [-1.519, -5.652, -0.616], [0.0, -11.78, -0.616], [-4.557, -9.376, 0.616], [-3.038, -3.248, 0.616], [-1.519, -9.376, 0.616], [0.0, -3.248, 0.616], [-4.557, -6.119, 1.156], [-3.038, -12.247, 1.156], [-1.519, -6.119, 1.156], [0.0, -12.247, 1.156], [-4.557, -0.985, 1.445], [-3.038, -7.113, 1.445], [-1.519, -0.985, 1.445], [0.0, -7.113, 1.445], [-4.557, -2.894, 1.775], [-3.038, -9.022, 1.775], [-1.519, -2.894, 1.775], [0.0, -9.022, 1.775], [-4.557, -4.785, 2.462], [-3.038, -10.913, 2.462], [-1.519, -4.785, 2.462], [0.0, -10.913, 2.462], [-4.557, -8.857, 3.178], [-3.038, -2.729, 3.178], [-1.519, -8.857, 3.178], [0.0, -2.729, 3.178], [-4.557, -10.747, 3.866], [-3.038, -4.619, 3.866], [-1.519, -10.747, 3.866], [0.0, -4.619, 3.866], [-4.557, -0.401, 4.196], [-3.038, -6.529, 4.196], [-1.519, -0.401, 4.196], [0.0, -6.529, 4.196], [-4.557, -7.522, 4.484], [-3.038, -1.394, 4.484], [-1.519, -7.522, 4.484], [0.0, -1.394, 4.484], [-4.556, -4.231, 5.029], [-3.038, -10.391, 5.042], [-1.521, -4.231, 5.026], [0.001, -10.376, 5.033], [-4.57, -7.988, 6.285], [-3.027, -1.817, 6.283], [-1.525, -7.992, 6.283], [0.008, -1.828, 6.275], [-6.075, -10.855, 6.775], [-1.523, -4.734, 6.765], [-4.554, -4.735, 6.771], [-3.038, -10.865, 6.796], [-3.038, -5.716, 7.089], [-6.079, -5.699, 7.1], [-1.512, -11.819, 7.166], [-4.562, -11.816, 7.175], [-4.54, -1.472, 7.414], [-1.513, -1.473, 7.422], [-3.052, -7.609, 7.429], [-0.012, -7.594, 7.436], [-1.504, -3.392, 8.078], [-0.019, -9.559, 8.14], [-3.058, -9.546, 8.136], [-4.536, -3.386, 8.086], [-6.045, -1.352, 8.825], [-1.539, -7.47, 8.849], [-4.594, -7.47, 8.865], [-3.016, -1.331, 8.903], [-1.566, -9.39, 9.433], [-6.03, -3.292, 9.388], [-4.609, -9.385, 9.454], [-2.991, -3.256, 9.429], [-3.052, -5.125, 9.806], [-6.073, -5.137, 9.791], [-1.515, -11.264, 9.987], [-4.529, -11.258, 10.017], [-6.054, 0.008, 10.084], [-1.528, -6.119, 10.208], [-4.566, -6.12, 10.251], [-3.01, -0.069, 10.399], [-0.099, -9.056, 10.688], [-3.123, -8.963, 10.629], [-1.431, -2.961, 10.644], [-4.469, -2.947, 10.662], [-5.942, -1.111, 11.679], [-0.343, -8.468, 12.216], [-1.166, -2.222, 12.086], [-4.604, -2.165, 12.108], [-3.139, -8.216, 12.113], [-4.805, -6.675, 12.638], [-2.859, -0.78, 12.773], [-1.687, -6.436, 12.628], [-2.261, -10.148, 13.076], [-5.906, -3.939, 13.3], [-4.827, -9.177, 13.886], [-4.205, -11.451, 13.867], [-3.517, -5.068, 13.835], [-3.652, -2.724, 14.516], [-0.419, -11.566, 14.536], [-2.555, -7.361, 15.14], [-1.274, -3.223, 15.016], [-1.06, -9.26, 14.86], [-2.198, -0.838, 15.223], [-0.742, -5.684, 14.808], [-2.798, -10.722, 15.915], [-2.816, -4.732, 16.187], [-5.96, -1.569, 16.072], [-5.892, -7.65, 16.071], [-5.12, -11.5, 16.45], [-5.157, -5.413, 16.598], [-4.332, -3.064, 16.964], [-4.245, -9.126, 16.913], [-3.584, -0.79, 17.402], [-3.657, -6.909, 17.714], [-0.567, -3.772, 17.635], [-0.53, -9.906, 17.52], [-1.324, -1.507, 17.996], [-1.32, -7.613, 17.964], [-2.141, -11.417, 18.44], [-2.14, -5.298, 18.594], [-2.838, -9.162, 19.015], [-2.89, -3.008, 19.016], [-5.877, 0.074, 18.966], [-5.918, -6.019, 19.089], [-5.167, -9.873, 19.481], [-5.184, -3.747, 19.586], [-4.352, -1.408, 20.03], [-4.314, -7.54, 20.068], [-3.593, -11.37, 20.485], [-3.616, -5.237, 20.57], [-0.599, -2.155, 20.557], [-0.559, -8.258, 20.511], [-1.262, 0.133, 21.009], [-1.289, -5.981, 21.075], [-2.116, -9.75, 21.494], [-2.18, -3.644, 21.697], [-2.856, -7.462, 22.028], [-2.901, -1.377, 21.954], [-5.859, -10.456, 21.978], [-5.923, -4.392, 22.069]]}, "structure_relaxed_in_r2scan": {"lattice_angstrom": [[-6.077, 0.0, 0.0], [0.0, -12.256, 0.0], [2.697, -0.625, 37.846]], "species": ["Si", "Si", "Si", "Si", "Pd", "Pd", "Pd", "Pd", "Si", "Si", "Pd", "Pd", "Pd", "Pd", "Si", "Si", "Si", "Si", "O", "O", "O", "O", "Ga", "Ga", "Ga", "Ga", "O", "O", "O", "O", "Ga", "Ga", "Ga", "Ga", "O", "O", "O", "O", "O", "O", "O", "O", "Ga", "Ga", "Ga", "Ga", "O", "O", "O", "O", "Ga", "Ga", "Ga", "Ga", "O", "O", "O", "O", "O", "O", "O", "O", "Ga", "Ga", "Ga", "Ga", "O", "O", "O", "O", "Ga", "Ga", "Ga", "Ga", "O", "O", "O", "O", "O", "O", "O", "O", "Ga", "Ga", "Ga", "Ga", "O", "O", "O", "O", "Ga", "Ga", "Ga", "Ga", "O", "O", "O", "O", "O", "O", "O", "O", "Ga", "Ga", "Ga", "Ga", "O", "O", "O", "O", "Ga", "Ga", "Ga", "Ga", "O", "O", "O", "O", "O", "O", "O", "O", "Ga", "Ga", "Ga", "Ga", "O", "O", "O", "O", "Ga", "Ga", "Ga", "Ga", "O", "O", "O", "O", "O", "O", "O", "O", "Ga", "Ga", "Ga", "Ga", "O", "O", "O", "O", "Ga", "Ga", "Ga", "Ga", "O", "O", "O", "O", "O", "O", "O", "O", "Ga", "Ga", "Ga", "Ga", "O", "O", "O", "O", "Ga", "Ga", "Ga", "Ga", "O", "O", "O", "O", "O", "Si", "Si", "Si", "Si", "Pd", "Pd", "Pd", "Pd", "Pd", "Pd", "Si", "Si", "Pd", "Pd", "Pd", "Si", "Si", "Si", "Si", "Pd", "Pd", "Pd", "Pd", "Si", "Si", "Si", "Si", "Pd", "Pd", "Pd", "Pd", "Si", "Si", "Si", "Si", "Pd", "Pd", "Pd", "Pd", "Si", "Si", "Si", "Si", "Pd", "Pd", "Pd", "Pd", "Si", "Si", "Si", "Si", "Pd", "Pd", "Pd", "Pd"], "cartesian_positions_angstrom": [[-1.664, -7.617, -15.106], [-1.712, -1.517, -15.201], [-0.89, -11.404, -14.711], [-0.827, -5.198, -14.648], [-6.074, -9.165, -14.236], [-3.112, -12.162, -14.264], [-0.234, -3.017, -14.038], [-2.984, -6.012, -13.938], [-3.878, -9.962, -13.688], [-4.126, -3.85, -13.567], [-5.475, -11.61, -12.998], [-5.454, -5.632, -12.869], [-2.248, -8.481, -12.813], [-2.807, -2.147, -12.69], [-4.642, -7.903, -12.616], [-1.355, -0.408, -12.197], [-1.989, -6.488, -11.752], [-4.804, -1.241, -11.78], [-0.596, -6.002, -10.998], [-1.55, -12.041, -10.669], [-4.588, -12.204, -10.653], [-3.029, -5.952, -10.592], [-1.621, -8.9, -10.375], [-4.655, -8.803, -10.34], [-3.004, -2.775, -10.3], [-6.005, -2.703, -10.24], [-0.063, -9.862, -9.904], [-4.542, -3.85, -9.863], [-3.164, -9.87, -9.86], [-1.453, -3.694, -9.816], [-3.084, -11.747, -9.475], [-0.022, -11.719, -9.434], [-1.499, -5.553, -9.32], [-4.454, -5.624, -9.334], [-4.6, -7.5, -8.876], [-3.056, -1.438, -8.851], [-1.536, -7.558, -8.814], [-0.028, -1.404, -8.785], [-6.052, -5.477, -8.118], [-1.555, -11.612, -8.115], [-4.58, -11.614, -8.098], [-3.007, -5.474, -8.022], [-1.533, -1.278, -7.457], [-0.01, -7.451, -7.462], [-4.576, -1.269, -7.446], [-3.009, -7.441, -7.424], [-4.564, -3.175, -7.091], [-0.002, -9.33, -7.097], [-3.041, -9.318, -7.076], [-1.517, -3.178, -7.069], [-1.523, -10.302, -6.793], [-4.558, -10.296, -6.783], [0.001, -4.146, -6.778], [-3.042, -4.115, -6.742], [-4.557, -7.077, -6.283], [-3.05, -0.93, -6.27], [-1.499, -7.05, -6.258], [-0.014, -0.909, -6.255], [-4.556, -10.767, -5.017], [-3.041, -4.647, -5.004], [-1.52, -10.763, -5.022], [0.003, -4.645, -5.021], [-4.557, -7.505, -4.484], [-3.038, -1.377, -4.484], [-1.519, -7.505, -4.484], [0.0, -1.377, -4.484], [-4.557, -2.371, -4.196], [-3.038, -8.498, -4.196], [-1.519, -2.371, -4.196], [0.0, -8.498, -4.196], [-4.557, -4.28, -3.866], [-3.038, -10.408, -3.866], [-1.519, -4.28, -3.866], [0.0, -10.408, -3.866], [-4.557, -6.171, -3.178], [-3.038, -0.043, -3.178], [-1.519, -6.171, -3.178], [0.0, -0.043, -3.178], [-4.557, -10.242, -2.462], [-3.038, -4.115, -2.462], [-1.519, -10.242, -2.462], [0.0, -4.115, -2.462], [-4.557, -12.133, -1.775], [-3.038, -6.005, -1.775], [-1.519, -12.133, -1.775], [0.0, -6.005, -1.775], [-4.557, -1.787, -1.445], [-3.038, -7.915, -1.445], [-1.519, -1.787, -1.445], [0.0, -7.915, -1.445], [-4.557, -8.908, -1.156], [-3.038, -2.78, -1.156], [-1.519, -8.908, -1.156], [0.0, -2.78, -1.156], [-4.557, -5.652, -0.616], [-3.038, -11.78, -0.616], [-1.519, -5.652, -0.616], [0.0, -11.78, -0.616], [-4.557, -9.376, 0.616], [-3.038, -3.248, 0.616], [-1.519, -9.376, 0.616], [0.0, -3.248, 0.616], [-4.557, -6.119, 1.156], [-3.038, -12.247, 1.156], [-1.519, -6.119, 1.156], [0.0, -12.247, 1.156], [-4.557, -0.985, 1.445], [-3.038, -7.113, 1.445], [-1.519, -0.985, 1.445], [0.0, -7.113, 1.445], [-4.557, -2.894, 1.775], [-3.038, -9.022, 1.775], [-1.519, -2.894, 1.775], [0.0, -9.022, 1.775], [-4.557, -4.785, 2.462], [-3.038, -10.913, 2.462], [-1.519, -4.785, 2.462], [0.0, -10.913, 2.462], [-4.557, -8.857, 3.178], [-3.038, -2.729, 3.178], [-1.519, -8.857, 3.178], [0.0, -2.729, 3.178], [-4.557, -10.747, 3.866], [-3.038, -4.619, 3.866], [-1.519, -10.747, 3.866], [0.0, -4.619, 3.866], [-4.557, -0.401, 4.196], [-3.038, -6.529, 4.196], [-1.519, -0.401, 4.196], [0.0, -6.529, 4.196], [-4.557, -7.522, 4.484], [-3.038, -1.394, 4.484], [-1.519, -7.522, 4.484], [0.0, -1.394, 4.484], [-4.558, -4.258, 5.019], [-3.039, -10.4, 5.028], [-1.523, -4.255, 5.015], [0.0, -10.39, 5.021], [-4.568, -7.986, 6.268], [-3.03, -1.829, 6.265], [-1.522, -7.986, 6.268], [0.009, -1.834, 6.26], [-6.076, -10.86, 6.782], [-1.528, -4.74, 6.778], [-4.562, -4.743, 6.785], [-3.038, -10.872, 6.797], [-3.044, -5.727, 7.066], [-6.085, -5.72, 7.058], [-1.513, -11.837, 7.11], [-4.561, -11.836, 7.119], [-4.537, -1.485, 7.433], [-1.516, -1.487, 7.433], [-3.055, -7.618, 7.444], [-0.009, -7.606, 7.451], [-1.498, -3.4, 8.076], [-0.028, -9.555, 8.127], [-3.063, -9.547, 8.112], [-4.536, -3.397, 8.08], [-6.058, -1.353, 8.796], [-1.538, -7.484, 8.827], [-4.589, -7.478, 8.847], [-3.018, -1.328, 8.865], [-1.594, -9.414, 9.444], [-6.021, -3.3, 9.409], [-4.633, -9.397, 9.461], [-2.986, -3.253, 9.447], [-3.022, -5.129, 9.808], [-6.04, -5.153, 9.791], [-1.541, -11.292, 9.935], [-4.554, -11.275, 9.971], [-6.076, -0.002, 10.084], [-1.497, -6.135, 10.208], [-4.529, -6.143, 10.309], [-3.032, -0.078, 10.437], [-0.129, -9.083, 10.685], [-3.155, -9.016, 10.621], [-1.436, -2.938, 10.623], [-4.47, -2.911, 10.647], [-5.957, -1.092, 11.663], [-0.429, -8.581, 12.244], [-1.162, -2.242, 12.107], [-4.614, -2.144, 12.119], [-3.212, -8.314, 12.134], [-4.853, -6.728, 12.697], [-2.861, -0.783, 12.825], [-1.699, -6.57, 12.581], [-2.25, -10.071, 13.339], [-5.854, -3.833, 13.338], [-4.911, -9.24, 13.863], [-4.18, -11.482, 14.024], [-3.96, -5.243, 14.34], [-3.547, -2.835, 14.541], [-0.393, -11.61, 14.644], [-2.407, -7.254, 15.143], [-1.213, -3.407, 15.144], [-1.03, -9.338, 15.164], [-2.128, -0.95, 15.254], [-0.447, -5.821, 14.662], [-2.783, -10.834, 16.063], [-2.753, -4.757, 16.393], [-5.93, -1.644, 16.107], [-5.849, -7.695, 16.23], [-5.081, -11.602, 16.56], [-5.113, -5.49, 16.741], [-4.274, -3.103, 17.036], [-4.184, -9.197, 17.062], [-3.51, -0.897, 17.465], [-3.547, -7.001, 17.784], [-0.471, -3.826, 17.773], [-0.477, -9.993, 17.615], [-1.25, -1.566, 18.079], [-1.234, -7.696, 18.133], [-2.125, -11.473, 18.55], [-2.062, -5.372, 18.754], [-2.776, -9.21, 19.166], [-2.84, -3.072, 19.11], [-5.828, 0.015, 19.072], [-5.826, -6.097, 19.203], [-5.142, -9.948, 19.645], [-5.129, -3.827, 19.78], [-4.25, -1.425, 20.097], [-4.202, -7.572, 20.202], [-3.511, -11.383, 20.643], [-3.536, -5.255, 20.753], [-0.525, -2.196, 20.644], [-0.454, -8.286, 20.688], [-1.143, 0.103, 21.161], [-1.167, -6.017, 21.234], [-2.026, -9.782, 21.647], [-2.148, -3.636, 21.846], [-2.774, -7.492, 22.175], [-2.837, -1.39, 22.039], [-5.772, -10.467, 22.173], [-5.913, -4.375, 22.311]]}}, {"contact_face": "(110)", "contact_strains_percent": [-0.9, -6.6], "area_angstrom2": 74.5, "formula": "Ga64O97Pd33Si33", "electron_barrier_eV": 0.47, "hole_barrier_eV": 3.72, "interface_energy_J_per_m2": 0.77, "rough_electron_barriers_at_the_semiconductors_upper_and_lower_faces_from_the_field_in_its_middle_eV": [0.31, 0.63], "k_mesh": [4, 2, 1], "largest_force_eV_per_angstrom": 0.091, "relaxation_settled": true, "thickest_mixed_layer_angstrom": 0.0, "contact_atoms": 66, "contact_atoms_over_3.6_angstrom_from_the_semiconductors": 43, "structure_from_the_learned_potential": {"lattice_angstrom": [[-6.077, 0.0, 0.0], [0.0, -12.256, 0.0], [-1.37, -4.509, 36.386]], "species": ["Si", "Si", "Si", "Pd", "Pd", "Pd", "Pd", "Pd", "Si", "Pd", "Pd", "Si", "Pd", "Si", "Pd", "Si", "Si", "Si", "O", "O", "O", "O", "Ga", "Ga", "Ga", "Ga", "O", "O", "O", "O", "Ga", "Ga", "Ga", "Ga", "O", "O", "O", "O", "O", "O", "O", "O", "Ga", "Ga", "Ga", "Ga", "O", "O", "O", "O", "Ga", "Ga", "Ga", "Ga", "O", "O", "O", "O", "O", "O", "O", "O", "Ga", "Ga", "Ga", "Ga", "O", "O", "O", "O", "Ga", "Ga", "Ga", "Ga", "O", "O", "O", "O", "O", "O", "O", "O", "Ga", "Ga", "Ga", "Ga", "O", "O", "O", "O", "Ga", "Ga", "Ga", "Ga", "O", "O", "O", "O", "O", "O", "O", "O", "Ga", "Ga", "Ga", "Ga", "O", "O", "O", "O", "Ga", "Ga", "Ga", "Ga", "O", "O", "O", "O", "O", "O", "O", "O", "Ga", "Ga", "Ga", "Ga", "O", "O", "O", "O", "Ga", "Ga", "Ga", "Ga", "O", "O", "O", "O", "O", "O", "O", "O", "Ga", "Ga", "Ga", "Ga", "O", "O", "O", "O", "Ga", "Ga", "Ga", "Ga", "O", "O", "O", "O", "O", "O", "O", "O", "Ga", "Ga", "Ga", "Ga", "O", "O", "Ga", "O", "O", "Ga", "Ga", "Ga", "O", "O", "O", "O", "O", "Si", "Si", "Si", "Si", "Pd", "Pd", "Pd", "Pd", "Si", "Si", "Pd", "Pd", "Pd", "Pd", "Si", "Si", "Si", "Si", "Pd", "Pd", "Pd", "Pd", "Si", "Si", "Si", "Si", "Pd", "Pd", "Pd", "Pd", "Si", "Si", "Si", "Si", "Pd", "Pd", "Pd", "Pd", "Si", "Si", "Si", "Si", "Pd", "Pd", "Pd", "Pd", "Si", "Si"], "cartesian_positions_angstrom": [[-3.237, -2.38, -15.034], [-2.946, -7.852, -14.954], [-5.804, -2.164, -14.808], [-3.73, -10.06, -14.642], [-0.624, -7.199, -14.398], [-4.617, -4.291, -14.046], [-0.036, -12.093, -13.842], [-2.949, -0.267, -13.758], [-6.066, -9.601, -13.732], [-1.327, -4.582, -13.572], [-4.387, -7.95, -12.885], [-1.977, -8.595, -12.726], [-3.037, -2.612, -12.444], [-5.765, -5.949, -12.427], [-6.063, -2.373, -12.431], [-3.151, -5.084, -12.246], [-4.545, -0.667, -12.072], [-1.489, -0.709, -12.039], [-6.046, -5.885, -10.785], [-3.029, -5.78, -10.75], [-1.524, -12.12, -10.643], [-4.552, -12.119, -10.648], [-4.573, -8.814, -10.477], [-1.555, -8.892, -10.308], [-3.032, -2.814, -10.057], [-6.07, -2.792, -10.072], [-6.079, -9.874, -10.01], [-3.092, -9.884, -9.942], [-4.565, -3.789, -9.631], [-1.499, -3.78, -9.625], [-1.501, -5.654, -9.465], [-4.559, -5.668, -9.419], [-6.074, -11.714, -9.42], [-3.05, -11.721, -9.412], [-1.526, -7.542, -8.965], [-4.553, -7.552, -8.955], [-3.04, -1.401, -8.8], [0.001, -1.393, -8.792], [-1.521, -11.589, -8.119], [-4.564, -11.599, -8.112], [-0.005, -5.542, -8.096], [-3.03, -5.537, -8.09], [-3.042, -7.429, -7.455], [-6.071, -7.434, -7.452], [-1.519, -1.278, -7.396], [-4.562, -1.28, -7.392], [-0.002, -9.327, -7.185], [-3.035, -9.321, -7.163], [-4.559, -3.182, -7.036], [-1.521, -3.177, -7.032], [-0.004, -4.183, -6.776], [-3.039, -4.185, -6.773], [-4.556, -10.269, -6.788], [-1.519, -10.274, -6.779], [-4.558, -7.098, -6.297], [-3.039, -0.878, -6.26], [-1.517, -7.106, -6.302], [-0.003, -0.876, -6.256], [-4.558, -10.755, -5.04], [-3.039, -4.682, -5.022], [-1.519, -10.762, -5.034], [-0.001, -4.681, -5.024], [-4.557, -7.505, -4.484], [-3.038, -1.377, -4.484], [-1.519, -7.505, -4.484], [0.0, -1.377, -4.484], [-4.557, -2.371, -4.196], [-3.038, -8.498, -4.196], [-1.519, -2.371, -4.196], [0.0, -8.498, -4.196], [-4.557, -4.28, -3.866], [-3.038, -10.408, -3.866], [-1.519, -4.28, -3.866], [0.0, -10.408, -3.866], [-4.557, -6.171, -3.178], [-3.038, -0.043, -3.178], [-1.519, -6.171, -3.178], [0.0, -0.043, -3.178], [-4.557, -10.242, -2.462], [-3.038, -4.115, -2.462], [-1.519, -10.242, -2.462], [0.0, -4.115, -2.462], [-4.557, -12.133, -1.775], [-3.038, -6.005, -1.775], [-1.519, -12.133, -1.775], [0.0, -6.005, -1.775], [-4.557, -1.787, -1.445], [-3.038, -7.915, -1.445], [-1.519, -1.787, -1.445], [0.0, -7.915, -1.445], [-4.557, -8.908, -1.156], [-3.038, -2.78, -1.156], [-1.519, -8.908, -1.156], [0.0, -2.78, -1.156], [-4.557, -5.652, -0.616], [-3.038, -11.78, -0.616], [-1.519, -5.652, -0.616], [0.0, -11.78, -0.616], [-4.557, -9.376, 0.616], [-3.038, -3.248, 0.616], [-1.519, -9.376, 0.616], [0.0, -3.248, 0.616], [-4.557, -6.119, 1.156], [-3.038, -12.247, 1.156], [-1.519, -6.119, 1.156], [0.0, -12.247, 1.156], [-4.557, -0.985, 1.445], [-3.038, -7.113, 1.445], [-1.519, -0.985, 1.445], [0.0, -7.113, 1.445], [-4.557, -2.894, 1.775], [-3.038, -9.022, 1.775], [-1.519, -2.894, 1.775], [0.0, -9.022, 1.775], [-4.557, -4.785, 2.462], [-3.038, -10.913, 2.462], [-1.519, -4.785, 2.462], [0.0, -10.913, 2.462], [-4.557, -8.857, 3.178], [-3.038, -2.729, 3.178], [-1.519, -8.857, 3.178], [0.0, -2.729, 3.178], [-4.557, -10.747, 3.866], [-3.038, -4.619, 3.866], [-1.519, -10.747, 3.866], [0.0, -4.619, 3.866], [-4.557, -0.401, 4.196], [-3.038, -6.529, 4.196], [-1.519, -0.401, 4.196], [0.0, -6.529, 4.196], [-4.557, -7.522, 4.484], [-3.038, -1.394, 4.484], [-1.519, -7.522, 4.484], [0.0, -1.394, 4.484], [-4.557, -4.234, 5.033], [-3.037, -10.377, 5.029], [-1.519, -4.255, 5.052], [-0.001, -10.378, 5.032], [-4.56, -7.968, 6.261], [-3.037, -1.855, 6.295], [-1.52, -7.949, 6.273], [0.004, -1.859, 6.29], [-3.037, -10.882, 6.77], [-0.001, -10.882, 6.774], [-4.554, -4.688, 6.785], [-1.519, -4.709, 6.817], [-4.557, -11.845, 7.13], [-1.519, -11.841, 7.14], [-3.048, -5.672, 7.16], [-6.065, -5.668, 7.168], [-0.012, -7.586, 7.395], [-3.033, -7.589, 7.397], [-4.554, -1.488, 7.451], [-1.513, -1.482, 7.453], [-3.026, -9.526, 8.066], [-0.019, -9.522, 8.07], [-4.545, -3.411, 8.182], [-1.515, -3.402, 8.185], [-4.569, -7.476, 8.756], [-1.538, -7.433, 8.862], [-0.007, -1.351, 8.871], [-3.002, -1.338, 8.898], [-4.581, -9.405, 9.348], [-1.541, -9.386, 9.401], [-6.065, -3.234, 9.502], [-3.001, -3.219, 9.531], [-4.515, -11.209, 9.854], [-1.449, -11.263, 9.934], [-4.57, -6.083, 9.963], [-3.045, -5.101, 9.976], [-0.018, -5.108, 9.996], [-2.997, 0.018, 10.274], [-5.99, -0.033, 10.291], [-1.547, -6.185, 10.363], [-3.085, -9.032, 10.581], [-0.064, -9.009, 10.598], [-4.512, -2.79, 10.762], [-1.461, -3.03, 10.839], [-4.66, -7.161, 11.528], [-4.578, -1.411, 11.813], [-6.03, -8.112, 11.976], [-3.384, -8.272, 12.005], [-1.377, -2.968, 12.518], [-2.292, -0.714, 12.653], [-1.735, -6.887, 12.774], [-5.054, -3.729, 12.874], [-4.897, -9.87, 13.112], [-0.569, -11.376, 13.597], [-0.381, -5.234, 13.809], [-5.921, -1.38, 13.929], [-2.644, -4.453, 14.117], [-2.677, -10.759, 14.388], [-5.71, -7.547, 14.468], [-3.334, -6.763, 14.641], [-3.584, -0.682, 14.624], [-4.366, -2.981, 15.063], [-4.215, -9.148, 15.291], [-4.918, -5.254, 15.75], [-5.061, -11.454, 15.712], [-2.054, -2.217, 15.762], [-1.972, -8.403, 15.813], [-1.25, -4.491, 16.127], [-1.251, -10.689, 16.255], [-0.378, -6.853, 16.722], [-0.431, -0.761, 16.779], [-5.723, -9.174, 17.209], [-5.754, -3.018, 17.164], [-2.703, -6.102, 17.194], [-2.762, -0.017, 17.325], [-3.407, -8.426, 17.739], [-3.469, -2.29, 17.752], [-4.29, -4.626, 18.286], [-4.313, -10.77, 18.3], [-4.988, -6.938, 18.685], [-5.062, -0.82, 18.796], [-1.93, -3.882, 18.733], [-1.937, -10.023, 18.732], [-1.217, -6.175, 19.116], [-1.255, -0.018, 19.315], [-0.346, -8.532, 19.873], [-0.433, -2.428, 19.884], [-5.726, -10.78, 20.29], [-5.755, -4.768, 20.253], [-2.729, -7.777, 20.135], [-2.758, -1.58, 20.232], [-3.445, -10.04, 20.784], [-3.359, -3.845, 20.72]]}, "structure_relaxed_in_r2scan": {"lattice_angstrom": [[-6.077, 0.0, 0.0], [0.0, -12.256, 0.0], [-1.329, -4.365, 36.47]], "species": ["Si", "Si", "Si", "Pd", "Pd", "Pd", "Pd", "Pd", "Si", "Pd", "Pd", "Si", "Pd", "Si", "Pd", "Si", "Si", "Si", "O", "O", "O", "O", "Ga", "Ga", "Ga", "Ga", "O", "O", "O", "O", "Ga", "Ga", "Ga", "Ga", "O", "O", "O", "O", "O", "O", "O", "O", "Ga", "Ga", "Ga", "Ga", "O", "O", "O", "O", "Ga", "Ga", "Ga", "Ga", "O", "O", "O", "O", "O", "O", "O", "O", "Ga", "Ga", "Ga", "Ga", "O", "O", "O", "O", "Ga", "Ga", "Ga", "Ga", "O", "O", "O", "O", "O", "O", "O", "O", "Ga", "Ga", "Ga", "Ga", "O", "O", "O", "O", "Ga", "Ga", "Ga", "Ga", "O", "O", "O", "O", "O", "O", "O", "O", "Ga", "Ga", "Ga", "Ga", "O", "O", "O", "O", "Ga", "Ga", "Ga", "Ga", "O", "O", "O", "O", "O", "O", "O", "O", "Ga", "Ga", "Ga", "Ga", "O", "O", "O", "O", "Ga", "Ga", "Ga", "Ga", "O", "O", "O", "O", "O", "O", "O", "O", "Ga", "Ga", "Ga", "Ga", "O", "O", "O", "O", "Ga", "Ga", "Ga", "Ga", "O", "O", "O", "O", "O", "O", "O", "O", "Ga", "Ga", "Ga", "Ga", "O", "O", "Ga", "O", "O", "Ga", "Ga", "Ga", "O", "O", "O", "O", "O", "Si", "Si", "Si", "Si", "Pd", "Pd", "Pd", "Pd", "Si", "Si", "Pd", "Pd", "Pd", "Pd", "Si", "Si", "Si", "Si", "Pd", "Pd", "Pd", "Pd", "Si", "Si", "Si", "Si", "Pd", "Pd", "Pd", "Pd", "Si", "Si", "Si", "Si", "Pd", "Pd", "Pd", "Pd", "Si", "Si", "Si", "Si", "Pd", "Pd", "Pd", "Pd", "Si", "Si"], "cartesian_positions_angstrom": [[-3.245, -2.429, -15.062], [-2.995, -7.994, -14.902], [-5.802, -2.34, -14.817], [-3.953, -10.16, -14.788], [-0.686, -7.276, -14.448], [-4.568, -4.578, -13.811], [-0.07, -12.043, -13.835], [-2.967, -0.254, -13.788], [-6.169, -9.643, -13.572], [-1.307, -4.614, -13.64], [-4.445, -8.041, -12.901], [-1.986, -8.483, -12.641], [-3.041, -2.563, -12.46], [-5.861, -6.117, -12.408], [-6.084, -2.397, -12.447], [-3.012, -4.921, -12.141], [-4.605, -0.635, -12.109], [-1.474, -0.67, -12.083], [-6.056, -5.906, -10.761], [-2.998, -5.757, -10.732], [-1.533, -12.119, -10.654], [-4.561, -12.112, -10.658], [-4.573, -8.822, -10.488], [-1.539, -8.861, -10.285], [-3.024, -2.788, -10.068], [-6.053, -2.774, -10.084], [-6.079, -9.864, -9.943], [-3.077, -9.866, -9.908], [-4.555, -3.781, -9.61], [-1.484, -3.759, -9.602], [-1.486, -5.633, -9.429], [-4.554, -5.658, -9.42], [-6.078, -11.706, -9.432], [-3.05, -11.707, -9.436], [-1.517, -7.526, -8.9], [-4.541, -7.535, -8.922], [-3.039, -1.389, -8.782], [0.003, -1.382, -8.773], [-1.523, -11.583, -8.112], [-4.56, -11.59, -8.106], [0.006, -5.522, -8.076], [-3.025, -5.516, -8.073], [-3.038, -7.416, -7.457], [-6.066, -7.421, -7.452], [-1.518, -1.254, -7.405], [-4.56, -1.253, -7.401], [0.001, -9.31, -7.133], [-3.032, -9.304, -7.121], [-4.557, -3.154, -7.004], [-1.52, -3.152, -6.999], [-0.0, -4.157, -6.78], [-3.038, -4.161, -6.777], [-4.552, -10.263, -6.793], [-1.517, -10.269, -6.784], [-4.554, -7.085, -6.28], [-3.038, -0.87, -6.246], [-1.513, -7.089, -6.281], [-0.002, -0.867, -6.242], [-4.557, -10.744, -5.028], [-3.038, -4.658, -5.014], [-1.518, -10.75, -5.024], [0.0, -4.656, -5.017], [-4.557, -7.505, -4.484], [-3.038, -1.377, -4.484], [-1.519, -7.505, -4.484], [0.0, -1.377, -4.484], [-4.557, -2.371, -4.196], [-3.038, -8.498, -4.196], [-1.519, -2.371, -4.196], [0.0, -8.498, -4.196], [-4.557, -4.28, -3.866], [-3.038, -10.408, -3.866], [-1.519, -4.28, -3.866], [0.0, -10.408, -3.866], [-4.557, -6.171, -3.178], [-3.038, -0.043, -3.178], [-1.519, -6.171, -3.178], [0.0, -0.043, -3.178], [-4.557, -10.242, -2.462], [-3.038, -4.115, -2.462], [-1.519, -10.242, -2.462], [0.0, -4.115, -2.462], [-4.557, -12.133, -1.775], [-3.038, -6.005, -1.775], [-1.519, -12.133, -1.775], [0.0, -6.005, -1.775], [-4.557, -1.787, -1.445], [-3.038, -7.915, -1.445], [-1.519, -1.787, -1.445], [0.0, -7.915, -1.445], [-4.557, -8.908, -1.156], [-3.038, -2.78, -1.156], [-1.519, -8.908, -1.156], [0.0, -2.78, -1.156], [-4.557, -5.652, -0.616], [-3.038, -11.78, -0.616], [-1.519, -5.652, -0.616], [0.0, -11.78, -0.616], [-4.557, -9.376, 0.616], [-3.038, -3.248, 0.616], [-1.519, -9.376, 0.616], [0.0, -3.248, 0.616], [-4.557, -6.119, 1.156], [-3.038, -12.247, 1.156], [-1.519, -6.119, 1.156], [0.0, -12.247, 1.156], [-4.557, -0.985, 1.445], [-3.038, -7.113, 1.445], [-1.519, -0.985, 1.445], [0.0, -7.113, 1.445], [-4.557, -2.894, 1.775], [-3.038, -9.022, 1.775], [-1.519, -2.894, 1.775], [0.0, -9.022, 1.775], [-4.557, -4.785, 2.462], [-3.038, -10.913, 2.462], [-1.519, -4.785, 2.462], [0.0, -10.913, 2.462], [-4.557, -8.857, 3.178], [-3.038, -2.729, 3.178], [-1.519, -8.857, 3.178], [0.0, -2.729, 3.178], [-4.557, -10.747, 3.866], [-3.038, -4.619, 3.866], [-1.519, -10.747, 3.866], [0.0, -4.619, 3.866], [-4.557, -0.401, 4.196], [-3.038, -6.529, 4.196], [-1.519, -0.401, 4.196], [0.0, -6.529, 4.196], [-4.557, -7.522, 4.484], [-3.038, -1.394, 4.484], [-1.519, -7.522, 4.484], [0.0, -1.394, 4.484], [-4.556, -4.259, 5.023], [-3.036, -10.398, 5.02], [-1.518, -4.274, 5.038], [-0.0, -10.397, 5.018], [-4.552, -7.981, 6.25], [-3.026, -1.874, 6.275], [-1.513, -7.968, 6.255], [0.009, -1.884, 6.264], [-3.032, -10.907, 6.772], [0.006, -10.905, 6.77], [-4.549, -4.718, 6.787], [-1.513, -4.732, 6.814], [-4.551, -11.882, 7.072], [-1.512, -11.869, 7.103], [-3.038, -5.702, 7.117], [-6.062, -5.701, 7.121], [-0.008, -7.616, 7.408], [-3.02, -7.614, 7.406], [-4.543, -1.522, 7.451], [-1.502, -1.512, 7.456], [-3.008, -9.549, 8.052], [-0.006, -9.548, 8.047], [-4.529, -3.438, 8.16], [-1.5, -3.434, 8.171], [-4.549, -7.489, 8.744], [-1.53, -7.456, 8.828], [0.013, -1.382, 8.814], [-2.984, -1.365, 8.868], [-4.568, -9.422, 9.355], [-1.536, -9.426, 9.407], [-6.045, -3.273, 9.497], [-2.978, -3.246, 9.538], [-4.47, -11.241, 9.774], [-1.409, -11.31, 9.937], [-4.541, -6.125, 10.007], [-3.021, -5.133, 9.968], [0.004, -5.156, 9.962], [-2.966, -0.014, 10.299], [-5.93, -0.068, 10.25], [-1.526, -6.224, 10.381], [-3.073, -9.074, 10.577], [-0.052, -9.009, 10.535], [-4.503, -2.826, 10.723], [-1.431, -3.014, 10.81], [-4.642, -7.226, 11.54], [-4.589, -1.425, 11.764], [-6.03, -8.188, 11.974], [-3.379, -8.383, 12.055], [-1.359, -2.892, 12.507], [-2.416, -0.745, 12.744], [-1.724, -6.941, 12.779], [-5.062, -3.645, 12.945], [-4.968, -9.843, 13.213], [-0.693, -11.304, 13.614], [-0.476, -5.182, 13.763], [-5.918, -1.253, 13.918], [-2.686, -4.378, 14.121], [-2.741, -10.659, 14.41], [-5.703, -7.473, 14.486], [-3.34, -6.685, 14.652], [-3.642, -0.548, 14.778], [-4.411, -2.873, 15.114], [-4.248, -9.044, 15.384], [-4.989, -5.15, 15.692], [-5.149, -11.33, 15.778], [-2.083, -2.128, 15.764], [-1.995, -8.326, 15.864], [-1.299, -4.421, 16.123], [-1.319, -10.6, 16.292], [-0.376, -6.786, 16.758], [-0.466, -0.684, 16.857], [-5.758, -9.107, 17.31], [-5.802, -2.961, 17.2], [-2.755, -6.039, 17.169], [-2.798, 0.046, 17.362], [-3.419, -8.358, 17.813], [-3.491, -2.222, 17.78], [-4.389, -4.617, 18.281], [-4.376, -10.754, 18.341], [-5.045, -6.911, 18.769], [-5.112, -0.8, 18.866], [-2.028, -3.876, 18.714], [-1.974, -9.991, 18.802], [-1.312, -6.152, 19.148], [-1.3, 0.005, 19.385], [-0.314, -8.538, 19.999], [-0.494, -2.484, 19.782], [-5.727, -10.777, 20.37], [-5.837, -4.789, 20.31], [-2.722, -7.763, 20.206], [-2.78, -1.575, 20.317], [-3.483, -10.01, 20.846], [-3.513, -3.8, 20.667]]}}], "notes_on_the_results": {"notes": ["the search could add or remove atoms at the chemical potentials given, as if from a reservoir, and the interface energy includes what that gained; had the two crystals been their only source, with pure elements left over, the same cells would give 0.98 J/m², or less if those elements reacted in turn", "the valence edge is the highest level on the k-mesh, without spin–orbit coupling, so the gap and the hole barrier may be a little over this method's converged values"]}, "run_times": ["structure search with the learned potential PET-MAD, 2 runs (227 to 234 atoms): 1,659 to 1,675 s each on 16 vCPUs (AMD EPYC).", "r²SCAN relaxation, 2 runs (227 to 234 atoms): 573 to 1,072 s each on 16 vCPUs (AMD EPYC, Intel Xeon).", "r²SCAN single point (234 atoms): 1,521 s on 16 vCPUs (Intel Xeon).", "r²SCAN single point (227 atoms): 191 s on 16 vCPUs (AMD EPYC)."]}